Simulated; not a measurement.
{"material": "ErSi on GaAs(110)", "family": "semiconductors under one contact", "design": {"semiconductor": "GaAs", "face": "(110)", "contact": "ErSi"}, "name": "ErSi on GaAs(110)", "semiconductor": "GaAs", "semiconductor_face": "(110)", "contact": "ErSi", "contact_structure": "CrB type", "contact_space_group": "Cmcm", "spin": "none, so any magnetic order is left out", "terminating_element": null, "segregated_element": null, "method": "Periodic cells of alternating semiconductor and contact, each with two interfaces and its own orientation of the contact, which takes the strain. The learned potential PET-MAD chose each cell's endings and arrangement. Our DFT code then relaxed all but the semiconductor's middle in r²SCAN (PAW, 480 eV). A barrier joins r²SCAN's Fermi level to the bulk's HSE06 band edges through the electrostatic potential in that middle, with spin–orbit coupling in the valence edge. It and the interface energy are means of the cell's two interfaces. The interface energy is against the bulk semiconductor and the strained contact, whose strain energy is the learned potential's, at the chemical potentials given, which are in the middle of any range that is left free, and against the pure element for any added atoms. That with no reservoir has each cell at the potentials that favour it least, of those that the two crystals allow. A relaxation has settled once its forces are under 0.12 eV/Å and the next step promises under 0.03 eV, or once they are under 0.35 eV/Å and two steps have gained under 0.03 eV.", "check_against_measurements": {"summary": "The calculated electron barriers were compared with 84 published values, for cleanly laid metals and a few silicides on 16 semiconductors, and their difference between two semiconductors under one contact was 0.42 eV off (root mean square), or 0.38 eV without two partly finished cases. Diamond, SiC, GaN and ZnO were then set aside, as their barriers had been 0.6 to 1.2 eV off in separate checks of changing the contact, and on the other eleven it was 0.30 eV off, against 0.58 eV for predicting none, with barriers that were 0.16 eV too low on average, and nearly 0.4 eV on ZnS, ZnTe and CdTe. The difference between two contacts on one III–V crystal was worse than predicting none, and so was that between two nitrides or other such compounds on Si or Ge. On Ge, counting a later comparison, six of the seven contacts that were calculated under 0.35 eV measure 0.49 to 0.60. The ordered alloys, InAs, GaSb, AlSb, AlP, BP, BAs, BeTe, CdSe, the polar faces of CdS, compound contacts on any of these but Si and Ge, hole barriers, interface energies and the effect of changing the face are unchecked.", "properties": {"electron barrier": {"bar": "missed, with an error in a change of 0.42 eV, against a bar of 0.40 and 1.50 for predicting no change, once two partly finished cases are counted", "least_change_taken_as_resolved": "0.45 eV"}}, "failed": {"a barrier's change between two contacts on one III–V crystal": "an error in a change of 0.22 eV, against a bar of 0.40 and 0.17 for predicting no change", "a barrier's change between two nitrides or other such compounds on Si or Ge": "an error in a change of 0.36 eV, against a bar of 0.40 and 0.26 for predicting no change"}}, "known_limit": "Where our DFT code holds a lanthanide's 4f shell in the core, it uses pslibrary's PAW files with an added f projector. That projector was set by agreement with VASP, so a repeat in VASP isn't wholly independent.", "notes": ["arsenic's chemical potential is against its layers as r²SCAN relaxed them, which lie much further apart than in grey arsenic", "the 4f electrons of Er are held in the core, as for a trivalent atom", "every interface is clean and at 0 K; the search lets the outer 3 to 4 Å of each crystal mix, which for a reactive metal can take up most or all of the contact, as that may be only 11 Å thick", "the search is short and can miss the lowest arrangement, and the barriers have no image lowering or band bending", "the k-mesh is shifted to leave out the zone's centre, so states at a band's very edge aren't sampled; a negative barrier means that the Fermi level lies in the band, and its size is rough", "VASP supplied the band edges' small steps from the k-mesh to the true extrema, and the spin–orbit shift", "the learned potential was given Y in place of Er"], "caution": "Some of these results are doubtful; see the notes after them.", "electron_barrier_eV": 0.55, "hole_barrier_eV": 0.68, "hse06_band_gap_eV": 1.23, "interface_energy_J_per_m2": -0.27, "interface_energy_with_no_reservoir_J_per_m2": 0.82, "values_are": "means over the cells", "cells_without_a_result": 0, "barrier_standard_error_eV": 0.1, "barrier_standard_error_is": "from the difference between a cell's two interfaces", "chemical_potentials_against_the_elements_eV": {"Ga": -0.45, "As": -0.45, "Er": -0.9, "Si": -0.9}, "cells": [{"contact_face": "(110)", "contact_strains_percent": [5.7, 1.1], "area_angstrom2": 45.5, "formula": "As26Er17Ga24Si12", "electron_barrier_eV": 0.55, "hole_barrier_eV": 0.68, "interface_energy_J_per_m2": -0.24, "rough_electron_barriers_at_the_semiconductors_upper_and_lower_faces_from_the_field_in_its_middle_eV": [0.24, 0.85], "depth_of_the_deepest_atom_whose_bonding_differs_from_the_bulks_angstrom": 3.8, "k_mesh": [4, 4, 1], "largest_force_eV_per_angstrom": 0.094, "relaxation_settled": true, "thickest_mixed_layer_angstrom": 2.0, "contact_atoms": 29, "contact_atoms_over_3.6_angstrom_from_the_semiconductors": 20, "structure_from_the_learned_potential": {"lattice_angstrom": [[4.01, 5.671, 0.0], [-4.01, 5.671, 0.0], [-1.267, -2.641, 39.276]], "species": ["Si", "Si", "Si", "Si", "Er", "Er", "Er", "Er", "As", "As", "As", "As", "Ga", "Er", "Ga", "Ga", "Ga", "Ga", "As", "As", "Ga", "As", "Ga", "As", "Ga", "As", "Ga", "As", "Ga", "As", "Ga", "As", "Ga", "As", "Ga", "As", "Ga", "As", "Ga", "As", "Ga", "As", "Ga", "As", "Ga", "As", "Ga", "As", "As", "As", "Ga", "Ga", "Ga", "Ga", "As", "As", "Ga", "As", "As", "Er", "Er", "Er", "Er", "Si", "Si", "Si", "Si", "Er", "Er", "Er", "Er", "Si", "Si", "Si", "Si", "Er", "Er", "Er", "Er"], "cartesian_positions_angstrom": [[-0.754, 1.65, -16.278], [-0.747, 7.337, -16.275], [1.245, 5.911, -15.583], [-2.74, 5.904, -15.58], [1.224, 3.112, -14.66], [1.288, 8.777, -14.651], [3.26, 6.012, -13.246], [-0.758, 6.014, -13.216], [-0.786, 8.845, -12.724], [-0.699, 3.173, -12.595], [1.252, 5.877, -11.124], [-2.778, 6.009, -11.131], [1.344, 3.138, -10.904], [1.168, 8.808, -10.722], [3.224, 6.326, -9.598], [-0.772, 6.266, -9.562], [-1.814, 8.408, -8.241], [-1.679, 2.684, -8.027], [0.024, 10.018, -8.132], [0.057, 4.356, -8.067], [0.0, 0.0, -6.015], [-2.005, 7.088, -6.015], [0.0, 5.671, -6.015], [2.005, 7.088, -6.015], [2.005, 2.835, -4.01], [0.0, 9.924, -4.01], [-2.005, 2.835, -4.01], [0.0, 4.253, -4.01], [-4.01, 5.671, -2.005], [-2.005, 7.088, -2.005], [0.0, 5.671, -2.005], [2.005, 7.088, -2.005], [2.005, 2.835, 0.0], [0.0, 9.924, 0.0], [-2.005, 2.835, 0.0], [0.0, 4.253, 0.0], [0.0, 0.0, 2.005], [-2.005, 7.088, 2.005], [0.0, 5.671, 2.005], [2.005, 7.088, 2.005], [-2.005, 8.506, 4.01], [0.0, 9.924, 4.01], [-2.005, 2.835, 4.01], [0.0, 4.253, 4.01], [0.0, 0.0, 6.015], [-2.005, 7.088, 6.015], [0.0, 5.671, 6.015], [2.005, 7.088, 6.015], [0.02, 9.895, 8.002], [-0.023, 4.225, 8.003], [-2.006, 8.533, 7.961], [2.003, 8.427, 8.124], [-0.094, 11.325, 9.948], [0.088, 5.655, 9.948], [-2.009, 7.074, 9.94], [2.001, 7.168, 10.296], [1.988, 3.144, 11.658], [0.056, 10.056, 12.072], [-0.088, 4.389, 12.074], [0.034, 7.172, 12.92], [-0.068, 1.501, 12.924], [-2.019, 4.394, 14.182], [1.99, 4.411, 14.229], [1.989, 7.3, 15.123], [-2.018, 7.264, 15.137], [-0.028, 5.842, 15.805], [0.002, 11.513, 15.805], [-0.006, 3.034, 16.888], [-0.021, 8.705, 16.889], [1.992, 5.948, 17.985], [-2.018, 5.942, 18.009], [1.991, 3.154, 19.114], [-2.019, 3.151, 19.109], [-0.012, 7.366, 19.691], [-0.012, 1.696, 19.693], [-0.015, 4.576, 20.812], [-0.011, 10.246, 20.814], [1.99, 7.494, 21.897], [-2.015, 7.493, 21.906]]}, "structure_relaxed_in_r2scan": {"lattice_angstrom": [[4.01, 5.671, 0.0], [-4.01, 5.671, 0.0], [-1.251, -2.607, 38.997]], "species": ["Si", "Si", "Si", "Si", "Er", "Er", "Er", "Er", "As", "As", "As", "As", "Ga", "Er", "Ga", "Ga", "Ga", "Ga", "As", "As", "Ga", "As", "Ga", "As", "Ga", "As", "Ga", "As", "Ga", "As", "Ga", "As", "Ga", "As", "Ga", "As", "Ga", "As", "Ga", "As", "Ga", "As", "Ga", "As", "Ga", "As", "Ga", "As", "As", "As", "Ga", "Ga", "Ga", "Ga", "As", "As", "Ga", "As", "As", "Er", "Er", "Er", "Er", "Si", "Si", "Si", "Si", "Er", "Er", "Er", "Er", "Si", "Si", "Si", "Si", "Er", "Er", "Er", "Er"], "cartesian_positions_angstrom": [[-0.77, 1.657, -16.189], [-0.766, 7.347, -16.186], [1.233, 5.908, -15.518], [-2.762, 5.914, -15.522], [1.202, 3.114, -14.609], [1.266, 8.771, -14.62], [3.242, 6.023, -13.256], [-0.784, 6.026, -13.228], [-0.794, 8.846, -12.705], [-0.74, 3.175, -12.581], [1.25, 5.855, -11.161], [-2.775, 5.976, -11.135], [1.309, 3.164, -10.93], [1.127, 8.806, -10.749], [3.207, 6.322, -9.664], [-0.751, 6.244, -9.556], [-1.798, 8.385, -8.255], [-1.643, 2.675, -8.048], [0.012, 10.023, -8.156], [0.086, 4.342, -8.036], [0.0, 0.0, -6.015], [-2.005, 7.088, -6.015], [0.0, 5.671, -6.015], [2.005, 7.088, -6.015], [2.005, 2.835, -4.01], [0.0, 9.924, -4.01], [-2.005, 2.835, -4.01], [0.0, 4.253, -4.01], [-4.01, 5.671, -2.005], [-2.005, 7.088, -2.005], [0.0, 5.671, -2.005], [2.005, 7.088, -2.005], [2.005, 2.835, 0.0], [0.0, 9.924, 0.0], [-2.005, 2.835, 0.0], [0.0, 4.253, 0.0], [0.0, 0.0, 2.005], [-2.005, 7.088, 2.005], [0.0, 5.671, 2.005], [2.005, 7.088, 2.005], [-2.005, 8.506, 4.01], [0.0, 9.924, 4.01], [-2.005, 2.835, 4.01], [0.0, 4.253, 4.01], [0.0, 0.0, 6.015], [-2.005, 7.088, 6.015], [0.0, 5.671, 6.015], [2.005, 7.088, 6.015], [0.021, 9.904, 8.01], [-0.025, 4.234, 8.01], [-2.007, 8.535, 7.98], [2.003, 8.422, 8.145], [-0.081, 11.322, 9.985], [0.075, 5.652, 9.986], [-2.008, 7.096, 9.977], [2.002, 7.159, 10.308], [1.996, 3.137, 11.729], [0.085, 10.071, 12.102], [-0.105, 4.402, 12.102], [0.024, 7.16, 12.934], [-0.043, 1.49, 12.934], [-2.015, 4.38, 14.203], [1.994, 4.409, 14.236], [1.996, 7.299, 15.116], [-2.015, 7.24, 15.099], [-0.006, 5.827, 15.773], [-0.017, 11.498, 15.773], [-0.0, 3.015, 16.824], [-0.02, 8.686, 16.825], [1.992, 5.974, 17.941], [-2.015, 5.962, 17.939], [1.992, 3.184, 18.996], [-2.015, 3.185, 18.995], [-0.015, 7.365, 19.602], [-0.008, 1.693, 19.608], [-0.014, 4.575, 20.675], [-0.009, 10.242, 20.676], [1.99, 7.523, 21.761], [-2.016, 7.52, 21.769]]}}, {"contact_face": "(010)", "contact_strains_percent": [-0.4, -5.0], "area_angstrom2": 90.9, "formula": "As53Er37Ga47Si24", "electron_barrier_eV": 0.56, "hole_barrier_eV": 0.67, "interface_energy_J_per_m2": -0.56, "depth_of_the_deepest_atom_whose_bonding_differs_from_the_bulks_angstrom": 3.8, "k_mesh": [4, 2, 1], "largest_force_eV_per_angstrom": 0.1, "relaxation_settled": true, "thickest_mixed_layer_angstrom": 2.9, "contact_atoms": 61, "contact_atoms_over_3.6_angstrom_from_the_semiconductors": 37, "structure_from_the_learned_potential": {"lattice_angstrom": [[8.019, 0.0, 0.0], [0.0, 11.341, 0.0], [-2.017, 1.75, 40.252]], "species": ["Si", "Si", "Si", "Si", "Si", "Si", "Er", "Er", "Er", "Er", "Er", "Er", "As", "As", "Er", "Er", "As", "Er", "Er", "As", "As", "Er", "Er", "Ga", "Ga", "As", "As", "As", "As", "Ga", "Ga", "Ga", "Ga", "Ga", "As", "Ga", "Ga", "As", "As", "As", "Ga", "As", "Ga", "As", "Ga", "As", "Ga", "As", "Ga", "As", "Ga", "As", "Ga", "As", "Ga", "As", "Ga", "As", "Ga", "As", "Ga", "As", "Ga", "As", "Ga", "As", "Ga", "As", "Ga", "As", "Ga", "As", "Ga", "As", "Ga", "As", "Ga", "As", "Ga", "As", "Ga", "As", "Ga", "As", "Ga", "As", "Ga", "As", "Ga", "As", "Ga", "As", "Ga", "As", "Ga", "As", "As", "As", "As", "Ga", "Ga", "Ga", "Ga", "As", "Ga", "Ga", "As", "As", "Er", "As", "As", "Ga", "Ga", "Ga", "Er", "Er", "Ga", "Er", "Er", "As", "As", "Er", "Er", "As", "As", "Er", "Er", "Er", "Er", "Er", "Er", "Si", "Si", "Si", "Si", "Si", "Si", "Si", "Si", "Si", "Si", "Si", "Si", "Er", "Er", "Er", "Er", "Er", "Er", "Er", "Er", "Er", "Er", "Er", "Er", "Si", "Si", "Si", "Si", "Si", "Si"], "cartesian_positions_angstrom": [[2.02, 10.755, -16.632], [6.016, 10.756, -16.632], [2.017, 3.183, -16.55], [6.016, 3.183, -16.548], [6.009, 6.97, -16.304], [2.025, 6.971, -16.305], [0.009, 1.284, -15.878], [4.018, 1.282, -15.862], [0.009, 8.94, -15.685], [0.008, 5.017, -15.609], [4.017, 5.029, -15.59], [4.019, 8.963, -15.579], [4.013, 1.004, -13.188], [0.005, 1.2, -13.203], [2.0, 6.916, -13.056], [6.027, 6.914, -13.053], [0.003, 8.78, -12.93], [5.981, 2.965, -12.608], [2.045, 2.963, -12.602], [0.003, 4.939, -12.575], [4.011, 4.973, -12.538], [6.14, 10.72, -12.283], [1.891, 10.717, -12.283], [4.019, 8.826, -11.565], [0.004, 5.96, -10.215], [2.151, 7.369, -10.126], [5.874, 7.369, -10.125], [2.055, 1.408, -10.087], [5.979, 1.41, -10.089], [4.012, 5.739, -10.023], [0.008, 11.258, -10.044], [4.017, 11.182, -9.972], [6.036, 2.808, -8.062], [1.985, 2.809, -8.061], [8.02, 4.333, -8.19], [1.997, 8.554, -7.95], [6.03, 8.555, -7.95], [4.011, 4.222, -8.075], [0.004, 9.941, -7.978], [4.014, 9.905, -7.918], [0.0, 0.0, -6.015], [6.015, 7.088, -6.015], [0.0, 5.671, -6.015], [6.015, 1.418, -6.015], [4.01, 0.0, -6.015], [2.005, 7.088, -6.015], [4.01, 5.671, -6.015], [2.005, 1.418, -6.015], [2.005, 2.835, -4.01], [0.0, 9.924, -4.01], [2.005, 8.506, -4.01], [0.0, 4.253, -4.01], [6.015, 2.835, -4.01], [4.01, 9.924, -4.01], [6.015, 8.506, -4.01], [4.01, 4.253, -4.01], [4.01, 5.671, -2.005], [2.005, 1.418, -2.005], [4.01, 11.341, -2.005], [2.005, 7.088, -2.005], [8.019, 5.671, -2.005], [6.015, 1.418, -2.005], [8.019, 11.341, -2.005], [6.015, 7.088, -2.005], [6.015, 8.506, 0.0], [4.01, 4.253, 0.0], [6.015, 2.835, 0.0], [4.01, 9.924, 0.0], [2.005, 8.506, 0.0], [0.0, 4.253, 0.0], [2.005, 2.835, 0.0], [0.0, 9.924, 0.0], [0.0, 0.0, 2.005], [6.015, 7.088, 2.005], [0.0, 5.671, 2.005], [6.015, 1.418, 2.005], [4.01, 0.0, 2.005], [2.005, 7.088, 2.005], [4.01, 5.671, 2.005], [2.005, 1.418, 2.005], [2.005, 2.835, 4.01], [0.0, 9.924, 4.01], [2.005, 8.506, 4.01], [0.0, 4.253, 4.01], [6.015, 2.835, 4.01], [4.01, 9.924, 4.01], [6.015, 8.506, 4.01], [4.01, 4.253, 4.01], [4.01, 5.671, 6.015], [2.005, 1.418, 6.015], [4.01, 0.0, 6.015], [2.005, 7.088, 6.015], [0.0, 5.671, 6.015], [6.015, 1.418, 6.015], [0.0, 0.0, 6.015], [6.015, 7.088, 6.015], [4.009, 9.862, 7.879], [-0.003, 9.921, 7.905], [4.006, 4.341, 8.072], [1.965, 8.508, 8.029], [6.05, 8.503, 8.034], [6.046, 2.859, 7.997], [1.966, 2.86, 7.992], [-0.001, 4.39, 8.266], [4.007, 11.235, 9.858], [-0.002, 11.026, 10.06], [6.051, 1.396, 10.072], [1.958, 1.4, 10.065], [4.003, 3.323, 10.628], [1.737, 7.821, 10.442], [6.26, 7.809, 10.453], [1.43, 5.036, 10.667], [6.562, 5.033, 10.695], [4.0, 8.626, 10.845], [2.026, 10.691, 12.167], [5.982, 10.684, 12.172], [-0.005, 4.982, 12.925], [2.073, 6.909, 13.17], [5.937, 6.916, 13.207], [4.009, 4.878, 13.162], [4.004, 1.16, 13.135], [6.095, 2.918, 13.499], [1.916, 2.92, 13.506], [3.998, 8.944, 13.4], [-0.006, 0.753, 13.46], [0.001, 5.01, 15.87], [-0.0, 8.807, 15.993], [4.008, 4.973, 15.994], [4.009, 1.057, 16.015], [4.008, 8.76, 16.121], [-0.0, 1.086, 16.158], [2.009, 3.039, 16.698], [6.006, 3.04, 16.7], [6.022, 6.876, 16.773], [1.992, 6.876, 16.785], [6.008, 10.592, 16.996], [2.007, 10.592, 17.0], [1.995, 4.945, 18.276], [6.02, 4.946, 18.273], [1.994, 8.694, 18.44], [6.021, 8.694, 18.435], [2.015, 1.185, 18.394], [6.001, 1.184, 18.394], [-0.003, 6.812, 19.14], [4.009, 6.812, 19.154], [-0.002, 10.601, 19.216], [4.008, 10.6, 19.22], [-0.002, 3.077, 19.09], [4.009, 3.081, 19.092], [2.001, 4.98, 21.393], [6.012, 4.98, 21.396], [2.0, 8.703, 21.505], [6.013, 8.705, 21.503], [2.003, 1.136, 21.399], [6.011, 1.133, 21.399], [-0.0, 6.86, 22.287], [4.002, 6.86, 22.288], [0.01, 10.568, 22.258], [3.991, 10.566, 22.26], [-0.0, 3.064, 22.089], [4.003, 3.066, 22.09]]}, "structure_relaxed_in_r2scan": {"lattice_angstrom": [[8.019, 0.0, 0.0], [0.0, 11.341, 0.0], [-2.01, 1.707, 39.735]], "species": ["Si", "Si", "Si", "Si", "Si", "Si", "Er", "Er", "Er", "Er", "Er", "Er", "As", "As", "Er", "Er", "As", "Er", "Er", "As", "As", "Er", "Er", "Ga", "Ga", "As", "As", "As", "As", "Ga", "Ga", "Ga", "Ga", "Ga", "As", "Ga", "Ga", "As", "As", "As", "Ga", "As", "Ga", "As", "Ga", "As", "Ga", "As", "Ga", "As", "Ga", "As", "Ga", "As", "Ga", "As", "Ga", "As", "Ga", "As", "Ga", "As", "Ga", "As", "Ga", "As", "Ga", "As", "Ga", "As", "Ga", "As", "Ga", "As", "Ga", "As", "Ga", "As", "Ga", "As", "Ga", "As", "Ga", "As", "Ga", "As", "Ga", "As", "Ga", "As", "Ga", "As", "Ga", "As", "Ga", "As", "As", "As", "As", "Ga", "Ga", "Ga", "Ga", "As", "Ga", "Ga", "As", "As", "Er", "As", "As", "Ga", "Ga", "Ga", "Er", "Er", "Ga", "Er", "Er", "As", "As", "Er", "Er", "As", "As", "Er", "Er", "Er", "Er", "Er", "Er", "Si", "Si", "Si", "Si", "Si", "Si", "Si", "Si", "Si", "Si", "Si", "Si", "Er", "Er", "Er", "Er", "Er", "Er", "Er", "Er", "Er", "Er", "Er", "Er", "Si", "Si", "Si", "Si", "Si", "Si"], "cartesian_positions_angstrom": [[2.024, 10.777, -16.282], [6.005, 10.777, -16.282], [2.01, 3.196, -16.296], [6.018, 3.195, -16.296], [5.997, 6.975, -16.057], [2.031, 6.973, -16.062], [0.004, 1.305, -15.699], [4.014, 1.317, -15.688], [0.005, 8.954, -15.491], [0.005, 5.012, -15.433], [4.013, 5.018, -15.426], [4.014, 8.972, -15.286], [4.011, 1.184, -13.048], [0.004, 1.391, -13.056], [1.941, 6.973, -12.881], [6.083, 6.977, -12.893], [0.004, 8.845, -12.759], [5.962, 3.052, -12.512], [2.062, 3.052, -12.51], [0.001, 4.994, -12.485], [4.013, 5.069, -12.505], [6.178, 10.841, -12.418], [1.847, 10.84, -12.41], [4.016, 9.022, -12.142], [-0.0, 5.908, -10.042], [2.084, 7.269, -10.051], [5.934, 7.266, -10.053], [2.072, 1.443, -10.098], [5.952, 1.444, -10.099], [4.01, 5.786, -9.906], [0.001, 11.355, -10.079], [4.013, 11.175, -10.092], [6.023, 2.793, -8.043], [1.997, 2.793, -8.042], [8.02, 4.261, -8.12], [1.995, 8.556, -7.97], [6.025, 8.554, -7.973], [4.01, 4.204, -8.036], [-0.0, 9.964, -8.021], [4.011, 9.925, -7.98], [0.0, 0.0, -6.015], [6.015, 7.088, -6.015], [0.0, 5.671, -6.015], [6.015, 1.418, -6.015], [4.01, 0.0, -6.015], [2.005, 7.088, -6.015], [4.01, 5.671, -6.015], [2.005, 1.418, -6.015], [2.005, 2.835, -4.01], [0.0, 9.924, -4.01], [2.005, 8.506, -4.01], [0.0, 4.253, -4.01], [6.015, 2.835, -4.01], [4.01, 9.924, -4.01], [6.015, 8.506, -4.01], [4.01, 4.253, -4.01], [4.01, 5.671, -2.005], [2.005, 1.418, -2.005], [4.01, 11.341, -2.005], [2.005, 7.088, -2.005], [8.019, 5.671, -2.005], [6.015, 1.418, -2.005], [8.019, 11.341, -2.005], [6.015, 7.088, -2.005], [6.015, 8.506, 0.0], [4.01, 4.253, 0.0], [6.015, 2.835, 0.0], [4.01, 9.924, 0.0], [2.005, 8.506, 0.0], [0.0, 4.253, 0.0], [2.005, 2.835, 0.0], [0.0, 9.924, 0.0], [0.0, 0.0, 2.005], [6.015, 7.088, 2.005], [0.0, 5.671, 2.005], [6.015, 1.418, 2.005], [4.01, 0.0, 2.005], [2.005, 7.088, 2.005], [4.01, 5.671, 2.005], [2.005, 1.418, 2.005], [2.005, 2.835, 4.01], [0.0, 9.924, 4.01], [2.005, 8.506, 4.01], [0.0, 4.253, 4.01], [6.015, 2.835, 4.01], [4.01, 9.924, 4.01], [6.015, 8.506, 4.01], [4.01, 4.253, 4.01], [4.01, 5.671, 6.015], [2.005, 1.418, 6.015], [4.01, 0.0, 6.015], [2.005, 7.088, 6.015], [0.0, 5.671, 6.015], [6.015, 1.418, 6.015], [0.0, 0.0, 6.015], [6.015, 7.088, 6.015], [4.01, 9.925, 7.946], [-0.001, 10.002, 7.964], [4.011, 4.285, 7.977], [1.957, 8.554, 8.041], [6.062, 8.553, 8.043], [6.045, 2.811, 8.035], [1.978, 2.81, 8.034], [0.004, 4.334, 8.22], [4.01, 11.277, 9.999], [-0.002, 11.187, 10.136], [5.998, 1.495, 10.236], [2.021, 1.494, 10.235], [4.01, 3.623, 10.536], [1.732, 7.878, 10.489], [6.288, 7.879, 10.494], [1.413, 5.067, 10.632], [6.594, 5.074, 10.639], [4.009, 8.603, 10.864], [2.004, 10.541, 12.259], [6.013, 10.541, 12.26], [-0.003, 4.86, 12.868], [2.059, 6.794, 13.142], [5.958, 6.797, 13.156], [4.01, 4.786, 13.162], [4.008, 0.955, 13.224], [6.056, 2.78, 13.348], [1.96, 2.779, 13.34], [4.007, 8.767, 13.391], [-0.001, 0.775, 13.365], [-0.0, 4.953, 15.803], [0.0, 8.746, 15.914], [4.009, 4.911, 15.954], [4.01, 1.027, 16.007], [4.009, 8.728, 16.075], [-0.001, 1.029, 16.066], [1.996, 2.984, 16.59], [6.022, 2.987, 16.589], [6.026, 6.823, 16.65], [1.992, 6.822, 16.65], [6.018, 10.546, 16.827], [2.001, 10.546, 16.826], [1.992, 4.908, 18.186], [6.026, 4.907, 18.186], [1.99, 8.661, 18.313], [6.028, 8.662, 18.314], [2.007, 1.129, 18.282], [6.012, 1.127, 18.289], [-0.001, 6.78, 18.96], [4.01, 6.778, 18.976], [0.002, 10.551, 19.044], [4.007, 10.559, 19.048], [-0.0, 3.031, 18.905], [4.009, 3.029, 18.903], [2.003, 4.941, 21.173], [6.015, 4.937, 21.172], [2.004, 8.677, 21.314], [6.015, 8.684, 21.322], [2.004, 1.104, 21.21], [6.015, 1.095, 21.218], [0.001, 6.817, 21.98], [4.007, 6.816, 21.983], [0.025, 10.556, 22.018], [3.984, 10.556, 22.017], [0.002, 3.021, 21.838], [4.006, 3.023, 21.835]]}}, {"contact_face": "(110)", "contact_strains_percent": [5.7, 1.1], "area_angstrom2": 68.2, "formula": "As38Er27Ga36Si18", "electron_barrier_eV": 0.54, "hole_barrier_eV": 0.69, "interface_energy_J_per_m2": -0.01, "rough_electron_barriers_at_the_semiconductors_upper_and_lower_faces_from_the_field_in_its_middle_eV": [0.6, 0.48], "k_mesh": [4, 4, 1], "largest_force_eV_per_angstrom": 0.047, "relaxation_settled": true, "thickest_mixed_layer_angstrom": 2.5, "contact_atoms": 45, "contact_atoms_over_3.6_angstrom_from_the_semiconductors": 29, "structure_from_the_learned_potential": {"lattice_angstrom": [[4.01, 5.671, 0.0], [-8.019, 5.671, 0.0], [-4.04, 0.895, 40.021]], "species": ["Si", "Si", "Si", "Si", "Si", "Si", "Er", "Er", "Er", "Er", "Er", "Er", "As", "As", "Ga", "As", "Er", "Ga", "As", "As", "Ga", "As", "Ga", "Ga", "As", "Ga", "Ga", "As", "As", "Ga", "As", "Ga", "As", "Ga", "As", "Ga", "As", "Ga", "As", "Ga", "As", "Ga", "As", "Ga", "As", "Ga", "As", "Ga", "As", "Ga", "As", "Ga", "As", "Ga", "As", "Ga", "As", "Ga", "As", "Ga", "As", "Ga", "As", "Ga", "As", "Ga", "As", "Ga", "As", "Ga", "As", "As", "As", "Ga", "As", "Ga", "Ga", "Ga", "Ga", "As", "Er", "Er", "As", "Ga", "As", "As", "Ga", "Ga", "As", "Er", "Er", "Er", "Er", "Er", "Er", "Si", "Si", "Si", "Si", "Si", "Si", "Er", "Er", "Er", "Er", "Er", "Er", "Si", "Si", "Si", "Si", "Si", "Si", "Er", "Er", "Er", "Er", "Er", "Er"], "cartesian_positions_angstrom": [[-0.764, 6.27, -16.169], [-2.154, 10.151, -16.127], [0.513, 2.465, -16.082], [-1.458, 3.959, -15.52], [-2.787, 7.737, -15.438], [-4.147, 11.419, -15.438], [-0.092, 8.816, -14.652], [-5.418, 6.846, -14.477], [1.247, 4.715, -14.398], [-1.952, 5.915, -13.213], [-3.251, 9.672, -13.162], [-0.719, 1.806, -13.082], [0.673, 6.933, -12.908], [-4.609, 5.025, -12.489], [-5.922, 8.762, -11.989], [-0.276, 4.113, -11.753], [-3.692, 2.997, -10.848], [-3.969, 11.009, -10.43], [-2.028, 7.219, -10.201], [-6.199, 7.268, -10.043], [-4.162, 6.003, -10.142], [2.153, 6.886, -9.927], [0.001, 5.622, -9.879], [-2.062, 8.511, -8.036], [-3.998, 4.278, -8.165], [-1.935, 2.763, -8.006], [-5.989, 8.556, -7.983], [-3.99, 9.976, -8.1], [-0.014, 4.228, -7.922], [-4.01, 5.671, -6.015], [-2.005, 7.088, -6.015], [0.0, 0.0, -6.015], [-6.015, 7.088, -6.015], [0.0, 5.671, -6.015], [-2.005, 1.418, -6.015], [-2.005, 8.506, -4.01], [-4.01, 4.253, -4.01], [2.005, 2.835, -4.01], [-4.01, 9.924, -4.01], [-2.005, 2.835, -4.01], [0.0, 4.253, -4.01], [-4.01, 5.671, -2.005], [-2.005, 7.088, -2.005], [0.0, 0.0, -2.005], [-6.015, 7.088, -2.005], [0.0, 5.671, -2.005], [-2.005, 1.418, -2.005], [-2.005, 8.506, 0.0], [-4.01, 4.253, 0.0], [2.005, 2.835, 0.0], [-4.01, 9.924, 0.0], [-2.005, 2.835, 0.0], [0.0, 4.253, 0.0], [-4.01, 5.671, 2.005], [-2.005, 7.088, 2.005], [0.0, 0.0, 2.005], [-6.015, 7.088, 2.005], [0.0, 5.671, 2.005], [-2.005, 1.418, 2.005], [-2.005, 8.506, 4.01], [-4.01, 4.253, 4.01], [2.005, 2.835, 4.01], [-4.01, 9.924, 4.01], [-2.005, 2.835, 4.01], [0.0, 4.253, 4.01], [-4.01, 5.671, 6.015], [-2.005, 7.088, 6.015], [0.0, 0.0, 6.015], [-6.015, 7.088, 6.015], [0.0, 5.671, 6.015], [-2.005, 1.418, 6.015], [-4.044, 4.272, 7.942], [-3.943, 10.086, 8.102], [-2.03, 2.906, 7.905], [0.054, 4.246, 8.114], [-5.867, 8.533, 8.028], [-2.039, 8.474, 8.025], [-2.44, 7.046, 10.039], [-1.105, 4.793, 10.281], [-5.06, 7.56, 10.272], [3.012, 5.316, 10.641], [-4.248, 4.394, 10.689], [-1.903, 2.349, 10.437], [-6.506, 6.441, 11.998], [0.495, 4.759, 12.18], [-1.562, 8.112, 12.142], [0.893, 7.302, 12.561], [-5.55, 8.776, 12.611], [-4.424, 5.431, 13.254], [-0.441, 2.379, 13.757], [-3.019, 9.9, 13.877], [-1.807, 6.03, 13.891], [1.606, 5.222, 14.897], [-3.779, 3.251, 15.012], [-5.158, 7.205, 15.159], [0.274, 0.517, 16.042], [-1.03, 4.216, 16.046], [-2.393, 8.021, 16.091], [-1.747, 1.868, 16.64], [-4.435, 9.542, 16.687], [-3.096, 5.658, 16.716], [-0.361, 6.607, 17.752], [-5.721, 4.747, 17.784], [0.961, 2.884, 17.78], [3.044, 5.743, 18.895], [-2.294, 3.805, 18.869], [-3.649, 7.623, 18.88], [0.416, 4.799, 19.996], [-0.926, 8.552, 19.985], [-6.266, 6.688, 19.994], [-0.291, 2.43, 20.576], [-1.635, 6.18, 20.577], [-2.966, 9.979, 20.585], [1.07, 7.166, 21.696], [-4.255, 5.239, 21.686], [-5.592, 9.062, 21.716], [-7.533, 6.286, 22.775], [-0.847, 4.33, 22.799], [-2.17, 8.094, 22.792]]}, "structure_relaxed_in_r2scan": {"lattice_angstrom": [[4.01, 5.671, 0.0], [-8.019, 5.671, 0.0], [-3.992, 0.928, 39.698]], "species": ["Si", "Si", "Si", "Si", "Si", "Si", "Er", "Er", "Er", "Er", "Er", "Er", "As", "As", "Ga", "As", "Er", "Ga", "As", "As", "Ga", "As", "Ga", "Ga", "As", "Ga", "Ga", "As", "As", "Ga", "As", "Ga", "As", "Ga", "As", "Ga", "As", "Ga", "As", "Ga", "As", "Ga", "As", "Ga", "As", "Ga", "As", "Ga", "As", "Ga", "As", "Ga", "As", "Ga", "As", "Ga", "As", "Ga", "As", "Ga", "As", "Ga", "As", "Ga", "As", "Ga", "As", "Ga", "As", "Ga", "As", "As", "As", "Ga", "As", "Ga", "Ga", "Ga", "Ga", "As", "Er", "Er", "As", "Ga", "As", "As", "Ga", "Ga", "As", "Er", "Er", "Er", "Er", "Er", "Er", "Si", "Si", "Si", "Si", "Si", "Si", "Er", "Er", "Er", "Er", "Er", "Er", "Si", "Si", "Si", "Si", "Si", "Si", "Er", "Er", "Er", "Er", "Er", "Er"], "cartesian_positions_angstrom": [[-0.778, 6.244, -16.096], [-2.121, 10.109, -16.048], [0.525, 2.441, -16.032], [-1.501, 3.905, -15.445], [-2.829, 7.697, -15.342], [-4.188, 11.41, -15.364], [-0.114, 8.741, -14.606], [-5.462, 6.817, -14.446], [1.215, 4.696, -14.387], [-1.944, 5.805, -13.235], [-3.279, 9.687, -13.159], [-0.76, 1.908, -13.198], [0.679, 6.89, -12.872], [-4.628, 5.003, -12.474], [-6.005, 8.61, -12.065], [-0.262, 4.107, -11.722], [-3.743, 2.942, -10.864], [-3.936, 11.044, -10.456], [-2.034, 7.187, -10.182], [-6.168, 7.24, -10.012], [-4.159, 5.94, -10.092], [2.162, 6.922, -9.932], [0.014, 5.641, -9.869], [-2.07, 8.505, -8.049], [-3.997, 4.262, -8.142], [-1.938, 2.762, -8.02], [-5.96, 8.558, -7.989], [-3.986, 10.002, -8.1], [-0.0, 4.224, -7.919], [-4.01, 5.671, -6.015], [-2.005, 7.088, -6.015], [0.0, 0.0, -6.015], [-6.015, 7.088, -6.015], [0.0, 5.671, -6.015], [-2.005, 1.418, -6.015], [-2.005, 8.506, -4.01], [-4.01, 4.253, -4.01], [2.005, 2.835, -4.01], [-4.01, 9.924, -4.01], [-2.005, 2.835, -4.01], [0.0, 4.253, -4.01], [-4.01, 5.671, -2.005], [-2.005, 7.088, -2.005], [0.0, 0.0, -2.005], [-6.015, 7.088, -2.005], [0.0, 5.671, -2.005], [-2.005, 1.418, -2.005], [-2.005, 8.506, 0.0], [-4.01, 4.253, 0.0], [2.005, 2.835, 0.0], [-4.01, 9.924, 0.0], [-2.005, 2.835, 0.0], [0.0, 4.253, 0.0], [-4.01, 5.671, 2.005], [-2.005, 7.088, 2.005], [0.0, 0.0, 2.005], [-6.015, 7.088, 2.005], [0.0, 5.671, 2.005], [-2.005, 1.418, 2.005], [-2.005, 8.506, 4.01], [-4.01, 4.253, 4.01], [2.005, 2.835, 4.01], [-4.01, 9.924, 4.01], [-2.005, 2.835, 4.01], [0.0, 4.253, 4.01], [-4.01, 5.671, 6.015], [-2.005, 7.088, 6.015], [0.0, 0.0, 6.015], [-6.015, 7.088, 6.015], [0.0, 5.671, 6.015], [-2.005, 1.418, 6.015], [-4.085, 4.289, 7.969], [-3.979, 10.101, 8.12], [-2.077, 2.902, 7.916], [0.024, 4.226, 8.086], [-5.876, 8.529, 8.056], [-2.069, 8.47, 8.058], [-2.431, 7.032, 10.084], [-1.08, 4.764, 10.283], [-5.047, 7.522, 10.276], [3.041, 5.33, 10.711], [-4.128, 4.306, 10.716], [-1.882, 2.308, 10.423], [-6.488, 6.43, 12.009], [0.519, 4.768, 12.174], [-1.521, 8.116, 12.162], [0.958, 7.322, 12.608], [-5.515, 8.758, 12.625], [-4.412, 5.427, 13.202], [-0.421, 2.374, 13.783], [-3.014, 9.898, 13.884], [-1.825, 6.042, 13.89], [1.633, 5.211, 14.878], [-3.78, 3.276, 15.006], [-5.131, 7.149, 15.142], [0.318, 0.498, 15.973], [-1.004, 4.222, 15.976], [-2.363, 8.032, 16.027], [-1.76, 1.872, 16.583], [-4.454, 9.511, 16.63], [-3.112, 5.653, 16.661], [-0.366, 6.602, 17.646], [-5.725, 4.738, 17.686], [0.959, 2.865, 17.672], [3.065, 5.738, 18.776], [-2.271, 3.819, 18.764], [-3.612, 7.615, 18.773], [0.452, 4.792, 19.836], [-0.882, 8.557, 19.822], [-6.233, 6.686, 19.819], [-0.31, 2.416, 20.441], [-1.64, 6.185, 20.44], [-2.981, 9.974, 20.448], [1.083, 7.146, 21.508], [-4.253, 5.24, 21.496], [-5.598, 9.05, 21.514], [-7.501, 6.28, 22.58], [-0.812, 4.344, 22.604], [-2.14, 8.104, 22.58]]}}], "notes_on_the_results": {"notes": ["in cells 1 and 2 the two interfaces together are rich in the semiconductor's anions, as the search could choose among a face's endings and add atoms; a real contact with fewer to draw on could have another barrier", "in all of its cells the two crystals have mixed, so the interface isn't abrupt: the barrier there is that of the mixed layer found, and not of the contact's own crystal and face, and the interface energy includes the heat of that reaction, as far as this thin cell and short search let it go", "the search could add or remove atoms at the chemical potentials given, as if from a reservoir, and the interface energy includes what that gained; had the two crystals been their only source, with pure elements left over, the same cells would give 0.82 J/m², or less if those elements reacted in turn", "the calculated gap is 0.2 to 0.4 eV narrower than the measured one"]}, "run_times": ["structure search with the learned potential PET-MAD, 8 runs (79 to 161 atoms): 400 to 718 s each on 16 vCPUs (AMD EPYC, Intel Xeon).", "r²SCAN relaxation in our DFT code, 3 runs (79 to 161 atoms): 109 to 818 s each on 16 vCPUs (AMD EPYC, Intel Xeon).", "r²SCAN single point in our DFT code (79 atoms): 226 s on 16 vCPUs (AMD EPYC).", "r²SCAN single point in our DFT code (161 atoms): 109 s on 60 vCPUs (AMD EPYC).", "r²SCAN single point in our DFT code (119 atoms): 345 s on 16 vCPUs (AMD EPYC)."]}